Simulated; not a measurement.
{"formula": "SnSbAsSe", "space_group": "R3m", "property": "band gap under pressure", "method": {"name": "r²SCAN+rVV10, from cells of slightly less and more volume with the shape and atoms relaxed, at 0 K", "program": "dft", "known_error": "In our tests of r²SCAN on nine mostly stiff crystals without moments, the gap's dE/d ln V was on average 1.0 eV from the measured one and its dE/dP 7 meV per GPa, though a soft crystal's error per GPa can be many times that."}, "notes": ["Its molecules, chains or layers are only weakly bound to one another, so the modulus, and any slope per GPa, is rough.", "The slopes leave out spin–orbit coupling, which can change them.", "The remaining notes are on the crystal's structure and ground state.", "Without spin–orbit coupling, a narrow gap in r²SCAN+rVV10 of a compound of Sb, Te, Hg or Tl can be too wide as well as too narrow."], "caution": "Some of these results are doubtful; see the notes after them.", "structure": {"cell": {"a": 3.832, "c": 33.414}, "sites": [["Sn", "3a", 0, 0, 0], ["Sb", "3a", 0, 0, 0.4992], ["As", "3a", 0, 0, 0.1212], ["Se", "3a", 0, 0, 0.6198]], "relaxed_in": "r²SCAN+rVV10", "starting_structure": "a calculated one from the Alexandria database"}, "values": {"gap_slope_with_pressure_meV_per_GPa": -445, "gap_slope_with_log_volume_eV": 5.59, "least_direct_gap_slope_with_log_volume_eV": null, "hydrostatic_bulk_modulus_GPa": 12.6}, "ground_state": {"method": "r²SCAN+rVV10", "program": "dft", "energy_above_hull_meV_per_atom": 124, "band_gap_eV": 1.0, "band_gap_with_spin_orbit_eV": 0.94, "magnetic_order": "none"}, "notes_on_the_results": {"notes": ["With 2% less and more volume (steps of 0.02 in ln V), and the shape and atoms relaxed, the pressure changes by +0.28 and −0.22 GPa, which is a bulk modulus of 12.6 GPa. Each 1% of volume changes a by 0.12% and c by 0.77%.", "The r²SCAN+rVV10 gap changes by −117 meV when squeezed and by +107 meV when stretched, so dE/d ln V is 5.59 eV and dE/dP is −445.0 meV per GPa.", "The least direct gap changes by −70 meV when squeezed and by +44 meV when stretched. Those make no single slope. The squeezed side alone gives a dE/d ln V of 3.48 eV and the stretched side 2.18, and neither counts as a result.", "A small strain leads to a lower energy, so the structure may be unstable, and these results are for it with its symmetry kept."]}, "run_times": {"this_property": ["r²SCAN+rVV10 relaxation in a fixed cell, 5 runs (4 atoms, 338 k-points): from 17 s (1 step) to 32 s (4 steps) on 4 vCPUs (AMD EPYC), summing to 2.1 min.", "r²SCAN+rVV10 single point with band energies, 3 runs (4 atoms, bands at 25 k-points): from 8 s to 12 s (both of those: 100 k-points) on 4 vCPUs (AMD EPYC), summing to 29 s.", "Together these used 10 vCPU-minutes."]}}